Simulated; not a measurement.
{"material": "amorphous Co₆₂Cr₂₀Si₁₈", "nominal_atomic_percent": {"Co": 62.0, "Cr": 20.0, "Si": 18.0}, "how_its_cells_were_made": "The learned potential PET-OMat-S 1.0 cooled 4 melts of about 100 atoms (starting temperature 1800 to 2100 K) at 19 to 69 K/ps, with its pressure corrected to DFT's, to 45% of their starting temperature, and then to 300 K in a few ps. VASP, in r²SCAN at one k-point, with collinear spin from a ferromagnetic start, then relaxed each glass's atoms and volume at 0 K. So fast a quench leaves more disorder than a real glass has, and the composition may really crystallise or unmix.", "cell": "Number 2 of 3. One cell's values scatter about the glass's.", "atoms_in_the_cell": {"Co": 62, "Cr": 20, "Si": 18}, "structure": {"method": "A learned potential's quench, relaxed in r²SCAN by VASP.", "cubic_cell_side_angstrom": 10.459, "positions_angstrom": {"Co": [[8.8, 2.13, 1.17], [1.44, 5.44, 9.08], [1.32, 1.07, 4.3], [9.07, 3.97, 2.53], [8.17, 2.62, 7.03], [0.68, 7.02, 4.23], [3.57, 2.82, 0.96], [8.27, 8.11, 8.47], [1.59, 1.81, 8.08], [3.84, 4.79, 5.44], [8.67, 10.37, 9.53], [9.88, 4.34, 0.27], [9.72, 5.18, 4.5], [3.31, 6.38, 7.69], [1.34, 7.59, 1.96], [7.42, 4.06, 0.83], [7.85, 9.91, 4.07], [9.38, 7.05, 6.29], [9.27, 1.01, 5.55], [0.66, 10.15, 8.98], [3.69, 4.62, 9.62], [3.14, 6.24, 3.03], [4.38, 2.62, 6.41], [4.01, 0.38, 0.87], [4.24, 8.39, 4.04], [0.25, 7.76, 8.63], [4.78, 0.46, 7.18], [9.58, 8.47, 0.2], [6.89, 8.73, 10.16], [10.34, 1.91, 9.96], [3.29, 10.34, 8.81], [9.95, 8.93, 2.61], [2.43, 3.93, 7.44], [0.2, 3.04, 6.21], [1.86, 9.06, 0.12], [5.65, 3.36, 9.92], [3.56, 8.89, 6.36], [5.98, 2.06, 1.4], [1.61, 4.74, 4.85], [4.45, 8.79, 10.2], [5.33, 6.99, 1.57], [6.3, 4.08, 5.91], [5.46, 0.32, 3.27], [1.22, 8.08, 6.44], [3.44, 8.66, 1.95], [9.39, 5.88, 8.57], [7.42, 5.83, 4.95], [4.74, 2.8, 3.96], [9.73, 0.83, 3.09], [6.72, 3.68, 3.28], [1.6, 10.32, 2.1], [7.51, 8.42, 6.05], [7.31, 5.81, 2.52], [5.06, 4.62, 1.51], [2.03, 1.04, 0.01], [9.54, 6.46, 2.07], [3.74, 0.63, 5.04], [2.25, 4.9, 1.05], [5.81, 0.45, 9.58], [7.72, 0.01, 1.4], [2.8, 3.74, 3.09], [8.41, 3.11, 4.74]], "Cr": [[7.43, 4.39, 8.68], [7.08, 6.33, 7.48], [7.84, 2.1, 9.5], [0.96, 2.49, 1.77], [9.68, 9.4, 7.12], [1.98, 9.13, 4.19], [5.48, 6.43, 9.47], [5.5, 8.55, 7.92], [7.37, 0.06, 7.43], [8.01, 6.37, 0.03], [7.74, 8.12, 1.94], [1.64, 0.08, 6.53], [6.38, 7.84, 3.78], [0.76, 5.68, 6.83], [10.12, 3.67, 8.38], [5.26, 6.84, 5.93], [3.84, 2.21, 8.89], [3.08, 6.85, 0.01], [10.22, 9.38, 4.92], [6.47, 1.55, 5.38]], "Si": [[9.72, 1.25, 7.83], [1.72, 3.35, 9.89], [2.47, 8.33, 8.4], [2.42, 2.66, 5.44], [3.22, 1.3, 2.85], [5.68, 9.33, 1.58], [5.28, 5.42, 3.79], [8.8, 7.48, 4.08], [5.68, 9.64, 5.44], [0.78, 5.1, 2.69], [8.82, 4.73, 6.56], [7.51, 1.54, 3.16], [0.13, 2.97, 3.99], [2.77, 6.86, 5.32], [6.12, 2.26, 7.84], [10.18, 0.14, 0.89], [4.9, 4.65, 7.66], [0.29, 6.51, 0.15]]}}, "density": {"method": "The volume that VASP's r²SCAN gave after the learned potential's quench.", "known_error": "Against 31 measured amorphous metals it was 3% high on average, and its root-mean-square error in a change was 9%.", "g_per_cm3": 7.55}}